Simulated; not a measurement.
{"formula": "Mn2Ir", "space_group": "Pnma", "property": "Bader charges", "method": {"name": "r²SCAN, with Bader's analysis of the density", "program": "our DFT code", "known_error": "In our tests on over 100 crystals, our DFT code's and VASP's mean charges of an element differed by 0.01 e in the median, and by about 0.3 e at most, in perchlorates, where our DFT code's match a calculation with all the electrons."}, "notes": ["A Bader charge is not an oxidation state: in a salt it's usually smaller, and in an alloy it also counts how the atoms share the space.", "Our own script averages the atoms' charges, and gives any maximum of the density on a bond between two like atoms of a non-metal or metalloid to those atoms.", "Electrons between the atoms, as in an electride, count as an atom's unless the density has a maximum there.", "The values leave out spin–orbit coupling.", "The remaining notes are on the crystal's structure and ground state.", "A non-collinear magnetic order, of which none was calculated, may be lower.", "r²SCAN can give a metal moments that are too large, or that the real one lacks, and can choose the wrong order.", "r²SCAN's large moments on Mn made several metals' volumes over 5% too large in our tests."], "caution": "The crystal's structure or ground state is in some doubt; see the notes after the results.", "structure": {"cell": {"a": 4.805, "b": 4.312, "c": 8.176}, "sites": [["Mn", "4c", 0.1789, 0.25, 0.017], ["Mn", "4c", 0.135, 0.25, 0.6717], ["Ir", "4c", 0.1959, 0.25, 0.34]], "relaxed_in": "r²SCAN", "starting_structure": "a calculated one from the Alexandria database"}, "values": {"mean_charges_e": {"Mn": 0.67, "Ir": -1.33}, "mean_basin_volumes_Å3": {"Mn": 11.1, "Ir": 20.1}}, "ground_state": {"method": "r²SCAN", "program": "our DFT code", "energy_above_hull_meV_per_atom": 58, "magnetic_order": "antiferromagnetic"}, "notes_on_the_results": {"notes": ["The remaining notes are on the crystal's structure and ground state.", "The crystal lies 58 meV per atom above another structure of this formula, one from our own calculations in space group Cmmm."]}, "run_times": {"this_property": ["Our DFT code, r²SCAN single point with Bader charges (12 atoms, 480 k-points, spin-polarised): 46 s on 16 vCPUs (AMD EPYC)."]}}